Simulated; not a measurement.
{"formula": "GeS2", "space_group": "P4_2/nmc", "property": "orbital make-up of the electronic states", "method": {"name": "r²SCAN+rVV10, with Löwdin's projections of the states", "program": "our DFT code", "known_error": "In our tests on 61 crystals, our DFT code and VASP agreed within 0.05 eV on a centre and 1 point on a share nine times in ten, but another choice of orbitals often changes a share by 10 to 60% of itself, and typically moves a centre by 0.1 eV, or by 0.3 for an early metal's d and 0.7 for a metal's p."}, "notes": ["Our DFT code projects the states on free atoms' orbitals, made orthogonal by Löwdin's method, and our own script averages over energy, so counts and shares are approximate.", "A shell's centre is the mean energy of the middle 80% of its filled states, over all its element's atoms, and its marks are the means around their 10% and 90% points. Its count includes its share of the bonds, so a formally empty shell has one too.", "Energies are from the valence-band top, and states are counted down to −17 eV. A shell may have gaps between its marks, so its centre is a mean and needn't be a level. Weight in a distant band can pull a mark far out, and the centre too.", "The shares of the highest filled and the lowest empty state are means over any states that are degenerate with them. Those within 0.3 eV can differ, since a flatter band nearby can outweigh that state.", "The rest of the states lies in shells that aren't named, such as most elements' outer s, or in no orbital, as between the atoms.", "The remaining notes are on the crystal's structure and ground state.", "A real form can lie above another if it is made at high pressure or temperature. DFT can also misrank two forms, as r²SCAN puts rutile above anatase, and hcp Co above bcc.", "The gap in r²SCAN+rVV10 is typically 20 to 30% too narrow, by our tests."], "caution": "The crystal's structure or ground state is in some doubt; see the notes after the results.", "values": {"filled_shells": {"Ge 4s": {"electrons_per_atom": 1.2, "centre_eV": -10.37, "lower_mark_eV": -14.9, "upper_mark_eV": -6.5}, "Ge 4p": {"electrons_per_atom": 2.2, "centre_eV": null, "lower_mark_eV": null, "upper_mark_eV": -2.9}, "S 3p": {"electrons_per_atom": 4.5, "centre_eV": -2.83, "lower_mark_eV": -6.4, "upper_mark_eV": -0.6}}, "shares_within_0.3_eV_of_the_valence_band_top_percent": {"S 3p": 97, "Ge 4p": 1, "the rest": 2}, "shares_within_0.3_eV_of_the_conduction_band_bottom_percent": {"S 3p": 41, "Ge 4s": 38, "Ge 4p": 2, "the rest": 19}, "shares_of_the_highest_filled_state_percent": {"S 3p": 98, "the rest": 2}, "shares_of_the_lowest_empty_state_percent": {"Ge 4s": 41, "S 3p": 40, "the rest": 19}}, "structure": {"origin_choice": 2, "cell": {"a": 3.476, "c": 11.007}, "sites": [["Ge", "2a", 0.75, 0.25, 0.75], ["S", "4d", 0.25, 0.25, 0.1221]], "relaxed_in": "r²SCAN+rVV10", "starting_structure": "a calculated one from the Materials Project"}, "ground_state": {"method": "r²SCAN+rVV10", "program": "our DFT code", "energy_above_hull_meV_per_atom": 26, "magnetic_order": "none"}, "notes_on_the_results": {"notes": ["Part of Ge 4p lies far down, among the s bands, which pull its lower mark down to −13.4 eV, and can pull its centre too, which comes out at −6.55 eV, so neither is given as a value.", "The remaining notes are on the crystal's structure and ground state.", "The crystal lies 26 meV per atom above another structure of this formula, a measured one (COD 1528803) in space group I-42d, whose strongest bonds, judged by their lengths, form a three-dimensional network."]}, "run_times": {"this_property": ["Our DFT code, r²SCAN+rVV10 single point with density of states (6 atoms, 147 k-points, 1,280-point k-mesh for the density of states): 8 s on 16 vCPUs (AMD EPYC)."]}}